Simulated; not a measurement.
{"formula": "TlAmS2", "space_group": "R-3m", "property": "electric field gradients and quadrupole couplings", "method": {"name": "r²SCAN+rVV10", "program": "dft", "known_error": "In our tests on 74 crystals, none a known magnet or with a U, 83 quadrupole couplings lay typically 10% from the measured ones, but small ones can be far off, and in four salts with nearly degenerate d orbitals Fe's Mössbauer splittings were mostly 1.6 to 3 times too large."}, "notes": ["The gradients are for atoms at rest. Vzz is the tensor's principal value of largest size. A coupling is the size of eQVzz/h, for the isotope's tabulated quadrupole moment Q (Stone, IAEA, INDC(NDS)-0833, 2021).", "Spin–orbit coupling is left out, which can move the gradients at and beside Tl and Am. In our tests it moved some heavy elements' by next to nothing, and Bi's in Bi₂Se₃ by over half.", "We haven't compared a gradient at Tl with measurement, so the known error doesn't cover it.", "The gradients are those of the magnetic state, whose order, uneven filling of the orbitals or slight distortion can give a site a gradient or an asymmetry that the structure's symmetry forbids. Where it makes a site's atoms differ, the largest is given. An NQR line leaves out the hyperfine field of that order, which would split it.", "The remaining notes are on the crystal's structure and ground state.", "Nearly all the compounds of Am from which the hull is built are copies of like elements' compounds, so a missing competing phase is likelier than usual.", "A partly filled 5f shell has several states in r²SCAN, and a calculation can end in one that is up to 0.1 eV per atom above the lowest, with another gap and another ranking of the magnetic orders. In our tests against measurement, r²SCAN bound trivalent americium too weakly, by about 0.8 eV for each Am atom, and tetravalent by 0.4. So it can make americium divalent where it really isn't.", "The ground state's moments on americium are the spins alone, without the orbital moments that spin–orbit coupling brings. In trivalent americium, the usual kind, the orbital moment cancels the spin, so americium may really have no moment.", "r²SCAN puts the filled 5f levels of americium too high and the empty ones too low, which can close a gap.", "r²SCAN+rVV10 can give a metal moments that are too large, or that the real one lacks, and can choose the wrong order."], "caution": "Some of these results are doubtful; see the notes after them.", "values": {"sites": {"Tl": {"Vzz_1e21_V_per_m2": -5.8, "asymmetry": 0.0}, "Am": {"Vzz_1e21_V_per_m2": null}, "S": {"Vzz_1e21_V_per_m2": 2.43, "asymmetry": 0.0, "Vzz_axis": "along c", "isotope": "33S", "quadrupole_coupling_size_MHz": 4.08, "highest_NQR_line_MHz": 2.04}}}, "structure": {"cell": {"a": 4.113, "c": 21.836}, "sites": [["Tl", "3a", 0, 0, 0], ["Am", "3b", 0, 0, 0.5], ["S", "6c", 0, 0, 0.2336]], "relaxed_in": "r²SCAN+rVV10", "starting_structure": "a guess, made by putting other elements into another crystal's structure, with its cell estimated from like compounds, by learned potentials and a fit to DFT's volumes"}, "ground_state": {"method": "r²SCAN+rVV10", "program": "dft", "energy_above_hull_meV_per_atom": 0, "magnetic_order": "antiferromagnetic", "kind_of_order_is_decided_in_this_method": false}, "notes_on_the_results": {"notes": ["In 10²¹ V/m², Vzz comes out as +14.7 (asymmetry 0.00) at Am. That isn't given as a value, since the f shell may be partly filled, and this calculation can't be relied on for which of its orbitals are filled.", "By Löwdin's projections, S's p orbital along the axis of Vzz holds 1.48 electrons, and the two across it 1.54 each on average. These counts move charge from anions to cations, so they compare only between sites with like neighbours, and to about 0.03 electron. In our tests an imbalance of under 0.2 electron followed the gradient poorly.", "At Tl, a coarser mesh of k-points may change the gradient by up to a quarter, or by 0.04 × 10²¹ V/m² where it is small.", "The remaining notes are on the crystal's structure and ground state.", "The magnetic order is undecided, since the lowest states are too close to rank with confidence."]}, "run_times": {"this_property": ["r²SCAN+rVV10 single point with electric field gradients, 2 runs (8 atoms, spin-polarised): 52 s (1,024 k-points) and 53 s (2,000 k-points) on 16 vCPUs (Intel Xeon).", "r²SCAN+rVV10 single point (8 atoms, 1,024 k-points, spin-polarised): 60 s on 16 vCPUs (Intel Xeon).", "Together these used 44 vCPU-minutes."]}}